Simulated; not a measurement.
{"formula": "Ca2MnNbO6", "space_group": "P2_1/m", "property": "relaxed structure and formation energy", "method": {"name": "r²SCAN+U (U = 1.7 eV on Mn)", "program": "dft", "known_error": "On oxides and halides with a U in our tests, it missed measured formation enthalpies by 0.03 eV per atom and volumes by 1% on average. Its competing phases and elements may have used any of our builds. Put on one zero, their energies agreed within 0.13 meV per atom in nine of ten, but about one magnetic run in fifty ended in another state."}, "notes": ["A learned potential took the relaxation's first steps, and DFT finished it. No distortion of lower symmetry was looked for, except any that an order of spins or orbitals brings, so the crystal may be unstable against one.", "The hull is built from a list of measured and predicted phases of these elements, in the same method. Most of those were relaxed by a learned potential and then loosely by DFT, which in a few left the potential's cell as it was.", "The energies of the metals with a U, and of O₂, F₂ and Cl₂, each have a shift that is fitted to measured formation enthalpies.", "A label such as Ca1 counts that element's sites, in the structure's order.", "The formation energy is relative to fcc Ca, Mn's fitted energy, bcc Nb and O₂'s fitted energy.", "Our list of phases has no other structure of this formula, so none was compared.", "Its gap is called direct or indirect in the zone of the magnetic cell, which is twice as large as the crystal's primitive cell and folds its bands.", "In our tests on oxides, the gap in r²SCAN with a U missed measured ones by 0.5 eV on average, and was about as often too wide as too narrow.", "r²SCAN+U can choose the wrong magnetic order, or give one to a crystal that really has none."], "caution": "Some of these results are doubtful; see the notes after them.", "structure": {"cell": {"a": 5.452, "b": 7.629, "c": 5.677, "beta": 93.92}, "sites": [["Ca", "2e", 0.0063, 0.25, 0.4319], ["Ca", "2e", 0.4829, 0.25, 0.9514], ["Mn", "2a", 0, 0, 0], ["Nb", "2d", 0.5, 0, 0.5], ["O", "2e", 0.5985, 0.25, 0.5295], ["O", "2e", 0.908, 0.25, 0.0244], ["O", "4f", 0.2188, 0.0477, 0.6853], ["O", "4f", 0.2959, 0.0479, 0.2015]], "relaxed_in": "r²SCAN+U (U = 1.7 eV on Mn)", "before_relaxation": {"source": "a calculated one from the Open Quantum Materials Database", "space_group": "P2_1/m", "cell": {"a": 5.444, "b": 7.644, "c": 5.667, "beta": 93.2}, "sites": [["Ca", "2e", 0.0087, 0.25, 0.4315], ["Ca", "2e", 0.4831, 0.25, 0.9501], ["Mn", "2a", 0, 0, 0], ["Nb", "2d", 0.5, 0, 0.5], ["O", "2e", 0.6044, 0.25, 0.5325], ["O", "2e", 0.9035, 0.25, 0.0271], ["O", "4f", 0.2134, 0.0501, 0.6876], ["O", "4f", 0.298, 0.0507, 0.1996]]}}, "values": {"formation_energy_eV_per_atom": -3.006, "energy_above_hull_meV_per_atom": 14, "band_gap_eV": 0.97, "gap_is_direct": false, "least_direct_gap_eV": 1.03, "density_g_per_cm3": 4.57, "volume_Å3_per_atom": 11.78, "magnetic_order": "antiferromagnetic", "kind_of_order_is_decided_in_this_method": true, "net_moment_μB_per_formula_unit": 0.0, "dimensions_of_bonding": 3, "is_polar": false, "nearest_neighbours_Å": {"Mn–O": 1.95, "Nb–O": 1.95, "Ca–O": 2.33}, "neighbours": {"Ca1": "8 O at 2.33 to 2.65 Å [1 more O at 3.24 Å]", "Ca2": "8 O at 2.33 to 2.74 Å [1 more O at 3.19 Å]", "Mn": "6 O (2 at 1.95, 2 at 1.98 and 2 at 2.24 Å) [MnO₆ octahedron, uneven bonds]", "Nb": "6 O (2 at 1.95, 2 at 1.99 and 2 at 2.00 Å) [NbO₆ octahedron]", "O1": "2 Nb at 1.99 Å (148° apart) and 2 Ca at 2.33 and 2.52 Å", "O2": "2 Mn at 1.98 Å (149° apart) and 2 Ca at 2.33 and 2.34 Å", "O3": "1 Nb at 1.95 Å, 1 Mn at 2.24 Å and 3 Ca (1 at 2.36, 1 at 2.54 and 1 at 2.65 Å)", "O4": "1 Mn at 1.95 Å, 1 Nb at 2.00 Å (Mn–O–Nb 149°) and 3 Ca (1 at 2.37, 1 at 2.62 and 1 at 2.74 Å)"}, "shortest_distances_of_other_pairs_Å": {"Ca–Mn": 3.1, "Ca–Nb": 3.2, "Ca–Ca": 3.8, "Mn–Nb": 3.8, "Mn–Mn": 3.81, "Nb–Nb": 3.81}, "lowest_mixture_of_other_formulas": [{"formula": "Ca4Nb2O9", "space_group": "P2_1/c", "share_of_atoms": 0.375, "formation_energy_eV_per_atom": -3.332, "structure_is_from": "the Materials Project"}, {"formula": "CaMn2O4", "space_group": "Pbcm", "share_of_atoms": 0.35, "formation_energy_eV_per_atom": -2.469}, {"formula": "Ca2Nb2O7", "space_group": "P2_1", "share_of_atoms": 0.275, "formation_energy_eV_per_atom": -3.294, "structure_is_from": "the Materials Project"}], "energy_above_that_mixture_meV_per_atom": 14}, "notes_on_the_results": {"notes": ["Through its 8 O, Ca1 shares faces with 2 Mn, edges with 4 Ca and 4 Nb, and corners with 6 Ca and 2 Mn. Through its 8 O, Ca2 shares faces with 2 Nb, edges with 4 Ca and 4 Mn, and corners with 6 Ca and 2 Nb. Through its 6 O, Mn shares faces with 2 Ca, edges with 4 Ca, and corners with 2 Ca, 2 Mn (Mn–O–Mn 149°) and 4 Nb. Through its 6 O, Nb shares faces with 2 Ca, edges with 4 Ca, and corners with 2 Ca, 4 Mn and 2 Nb (Nb–O–Nb 148°).", "Occupations of the d shells' natural orbitals, out of 1 for each spin, with U = 1.7 eV on Mn: Mn, majority 1.00 × 2, 0.99, 0.98, 0.47 and minority 0.24, 0.14, 0.09, 0.07, 0.06.", "The electrons with a U may settle in several states, and this is the lowest that a search found in this cell."]}, "run_times": {"relaxation_and_ground_state": ["The learned potential PET-OMat, first guess at the structure, which DFT may not use (20 atoms): 7 s on 4 vCPUs (AMD EPYC).", "r²SCAN+U single point, 4 runs (spin-polarised): from 12 s (20 atoms, 36 k-points) to 24 s (40 atoms, 12 k-points, light settings) on 4 vCPUs (AMD EPYC), summing to 76 s.", "r²SCAN+U single point, 21 runs (spin-polarised): from 10 s (20 atoms, 80 k-points, light settings) to 39 s (40 atoms, 45 k-points, light settings) on 16 vCPUs (AMD EPYC), summing to 7.5 min.", "r²SCAN+U search for the lowest filling of the orbitals, 2 runs (spin-polarised, light settings): 13 s (20 atoms, 12 k-points) and 16 s (40 atoms, 6 k-points) on 4 vCPUs (AMD EPYC).", "r²SCAN+U relaxation (20 atoms, 90 k-points, spin-polarised, 6 steps): 23 s on 16 vCPUs (AMD EPYC).", "r²SCAN+U single point with band energies, 2 runs (40 atoms, 84 k-points, spin-polarised): 72 s (bands at 42 k-points) and 96 s (bands at 105 k-points) on 16 vCPUs (AMD EPYC).", "Together these used 3.0 vCPU-hours."]}}